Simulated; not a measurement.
{"formula": "CaSn(BO3)2", "space_group": "R-3", "property": "core-level binding energy in X-ray photoemission", "of": {"line": "Sn 3d5/2"}, "method": {"name": "HSE06 without the valence electrons' spin–orbit coupling, with a core electron taken out of one atom in a supercell of 80 atoms, and the valence electrons relaxed (ΔSCF)", "program": "dft", "known_error": "In our tests without moments, this calculation in HSE06 put 15 measured lines of elements past Ti too low by 0.4 to 2.8 eV, so only differences between one element's crystals should be set against measurements."}, "notes": ["The hole leaves the supercell charged. The DFT code adds 0.68 eV for its periodic images, with the electrons' permittivity of 2.8 to 3.2 that it gives in r²SCAN.", "Counted from the valence band's top, an energy tells as much of that top as of the atom's charge, and a spectrum that is counted from the Fermi level would lie higher.", "The energies are the calculation's own, with no measured line to set their scale. In the supercell, the DFT code's search for a lower state of the electrons was off. Satellites, vibrations and surfaces are left out.", "The remaining notes are on the crystal's structure and ground state.", "The gap in r²SCAN is typically 20 to 30% too narrow, by our tests."], "structure": {"cell": {"a": 4.868, "c": 16.104}, "sites": [["Ca", "3a", 0, 0, 0], ["Sn", "3b", 0, 0, 0.5], ["B", "6c", 0, 0, 0.2396], ["O", "18f", 0.0292, 0.7331, 0.2419]], "relaxed_in": "r²SCAN", "starting_structure": "a measured one from the Crystallography Open Database"}, "values": {"binding_energy_from_the_valence_band_top_eV": 481.19, "counted_from": "the valence band's top"}, "ground_state": {"method": "r²SCAN", "program": "dft", "energy_above_hull_meV_per_atom": 0, "magnetic_order": "none"}, "notes_on_the_results": {"notes": ["The same calculation in plain r²SCAN gives 484.44 eV. Part of that difference is the core's own, and alike in all of the element's crystals."]}, "run_times": {"this_property": ["HSE06 single point (10 atoms, 72 k-points): 7 s on 16 vCPUs (AMD EPYC).", "r²SCAN DFPT permittivity and Born charges with their ground state (10 atoms, 98 k-points, 98-point k-mesh for the density and further k-points of its own for the field's response): 5 s on 16 vCPUs (AMD EPYC).", "pydefect, image-charge correction: 1 s on 4 vCPUs (Intel Xeon).", "HSE06 ΔSCF core-level binding energy from a ground state and a spin-polarised core-hole run (80 atoms, 9 k-points): 20 min on 16 vCPUs (AMD EPYC).", "r²SCAN single point (10 atoms, 72 k-points): 2 s on 4 vCPUs (AMD EPYC).", "r²SCAN ΔSCF core-level binding energy from a ground state and a spin-polarised core-hole run (80 atoms, 9 k-points): 48 s on 16 vCPUs (AMD EPYC).", "Together these used 5.5 vCPU-hours."]}}